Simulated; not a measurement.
{"property": "hyperfine couplings of a paramagnetic defect, as ESR and ENDOR would see them", "host": "Hf₀.₅Zr₀.₅O₂ in hafnia's polar orthorhombic form, with Hf and Zr in alternate (001) planes", "formula": "HfZrO4", "defect": "F on a site of O next to Y on a site of Hf", "symbol": "F_O–Y_Hf", "charge": 1, "spin_S": "1/2", "lies_on": "site 2 of O's 4 kinds (2 Hf and 1 Zr at a mean 2.11 Å in the crystal)", "method": "Every coupling is calculated by DFT, and not measured, in the plane-wave PAW program VASP 6.6.1 (a patched build), with the tensors as in Szász, Hornos, Marsman and Gali (Phys. Rev. B 88, 075202). Each is under its method's name: the screened hybrid HSE06; DD-PBE0, an unscreened hybrid with a share of 1/ε∞ = 0.205 of exact exchange (with ε∞ from r²SCAN in our DFT code); the meta-GGA r²SCAN; or the GGA PBEsol. With less exact exchange a trapped carrier tends to spread further. The cell has 144 sites, on r²SCAN's lattice from our DFT code, with the Γ point alone, a cutoff of 400 eV and the PAW files F, Hf_sv, O, Y_sv and Zr_sv_GW. The starting structure and the spin came from an earlier search over sites, shapes and spins, in r²SCAN and HSE06 in our DFT code. HSE06 relaxed it at that spin, aiming at forces under 0.05 eV/Å. Each method was then made self-consistent at that one structure and spin, from HSE06's orbitals. The contact term includes VASP's perturbative term for the core's polarisation at F and O, which VASP finds with a GGA's potential in every method. It leaves out the frozen core's polarisation at Hf, Y and Zr. No quadrupole coupling is given for Hf, as the field gradient there depends too much on the PAW file or on spin–orbit coupling. The calculation is scalar-relativistic, with no spin–orbit coupling, and so has no g shift and no orbital term. It has no vibrations either. Nuclear spins, moments and abundances are from EasySpin's table, after Stone (IAEA INDC(NDS)-0658 and 0650).", "lab_check": "For nuclei other than transition-metal guests' own, the method passed its check against 73 measured couplings of 45 centres: HSE06's median error in a coupling's size was 7%, with 65 within 30%. DD-PBE0's was 7%, r²SCAN's 10% and PBEsol's 19%. HSE06's median error in 16 measured quadrupole couplings' sizes was 8%, and 58 of 71 centres had the point group of their source's model. Signs weren't checked, and many of the measured values were read from abstracts or from others' tables. Another 8 measured centres have no finished calculation.", "known_error": "In tests in HSE06 on a few centres, the largest coupling of the atom with the most spin changed by up to 7% in a cell twice as large (5 centres, in SiC, AlN, Si₃N₄ and HfO₂), by up to 3% with a higher cutoff and finer grids (9 centres), and by under 1% when relaxed further (10). In the first two of those tests, weaker couplings changed by up to 11% and 6%. All of those were at the Γ point. For five more centres in smaller cells of InGaZnO₄, In₂O₃ and ZnO, three of them at a mean-value point, the higher cutoff and finer grids changed none by over 4%. In narrower gaps the spin reaches further, and the errors are larger: for Se⁺ in Si, in PBEsol, 512 sites on a mesh changed the nearest Si's coupling by about 20%, and a weaker one by over a factor of two. Each PAW file was tested on a few small radicals or free ions, against all-electron X2C in PySCF in the same functional, with the coupling's operator by our own code. Each isotope below has VASP's error in a for the worst test with s-like spin, and for the worst with pure p or d spin, whose a comes from polarisation alone, where there was such a test. Those errors are percentages of the all-electron HSE06 value, and a positive one lies on the side away from zero. With p or d spin, much of r²SCAN's and PBEsol's difference from HSE06 in a is this error in the core's treatment, so b and the atoms' spins compare the functionals more fairly. The field gradients weren't tested in that way. Quadrupole couplings of B, Zn, Ga, Ge and In may be somewhat off. Searching 61 defects again, with three times the random moves, found a lower state at 7 of their 183 stable charges (4%).", "definitions": "Couplings are for H = S·A·I, with the state's whole spin S, and include the sign of the isotope's magnetic moment. The isotropic part a is the contact term. The axial part b is half of the dipolar principal value of largest size, so an axial tensor has a + 2b along its axis and a − b across it. At g = 2, 28.0 MHz splits a line by 1 mT. Vzz is the electric field gradient's principal value of largest size, and η is |Vxx − Vyy|/|Vzz|. In the methods other than HSE06, b and Vzz are from the principal values whose axes lie nearest to HSE06's. An atom's spin is the net spin, in electrons, of all the space that is nearer to it than to any other atom, so a vacancy's is shared among its neighbours. The parts by angular momentum are those within its PAW sphere, which misses much of a diffuse orbital and can take in some of a neighbour's. Places are in Å from the defect's middle. They and the axes are in the Cartesian frame of the primitive cell below. A small v is a vacancy.", "notes": ["The search met a lower state, at this charge or another, in which the host had rearranged further or another defect had formed. That state wasn't taken as a start.", "A small a of Zr is rough, and wasn't used in finding the point group. The couplings were calculated with VASP's fine grid doubled. "], "structure_in_HSE06": {"in_words": "One F lies on a 3-fold site of O, with 1 Y at 2.20 Å, 1 Zr at 2.21 Å, 1 Hf at 2.23 Å and 6 O at 2.41 to 2.77 Å. One Y lies on a 7-fold site of Hf, with 1 F at 2.20 Å and 6 O at 2.20 to 2.35 Å. Those two atoms are 2.20 Å apart.", "atoms_as_element_x_y_z_spin": ["F -0.46 0.92 -0.39 0.00", "Y 0.46 -0.92 0.39 0.00", "O -0.98 -1.91 1.73 0.00", "Zr 0.15 1.92 -2.26 0.00", "O 1.58 -2.31 -0.93 0.00", "Hf -2.28 1.93 0.41 0.00", "O 2.19 0.24 -0.44 0.00", "O 1.73 -2.24 1.71 0.00", "O -1.20 -1.88 -0.90 0.00", "O 1.15 0.29 2.27 0.63", "O -1.16 3.18 -0.88 0.00", "O -3.03 0.20 -0.34 0.00", "O -1.52 0.80 2.09 0.04", "O -1.64 0.87 -2.86 0.00", "O 1.45 2.86 -0.89 0.00", "O 0.96 0.17 -2.89 0.00", "O 3.44 0.81 2.16 0.31"]}, "spin_on_all_atoms_by_element": {"HSE06": {"F": 0.0, "Hf": -0.01, "O": 1.04, "Y": 0.0, "Zr": -0.03}, "DD-PBE0": {"F": 0.0, "Hf": -0.01, "O": 1.04, "Y": 0.0, "Zr": -0.03}, "r²SCAN": {"F": 0.0, "Hf": -0.01, "O": 1.04, "Y": 0.0, "Zr": -0.03}, "PBEsol": {"F": 0.0, "Hf": -0.01, "O": 1.03, "Y": 0.0, "Zr": -0.02}}, "isotopes": {"¹⁹F": {"I": "1/2", "γ/2π_MHz/T": 40.078, "natural_abundance_percent": 100.0, "tests_on_radicals": {"with s-like spin": {"all_electron_a_in_HSE06_MHz": 999, "VASP's_error_percent": {"HSE06": -1, "r²SCAN": 7, "PBEsol": 0}}, "with pure p spin": {"all_electron_a_in_HSE06_MHz": 153, "VASP's_error_percent": {"HSE06": 32, "r²SCAN": 205, "PBEsol": 59}}, "VASP's_error_in_b_in_HSE06_percent": 1}}, "⁸⁹Y": {"I": "1/2", "γ/2π_MHz/T": -2.095, "natural_abundance_percent": 100.0, "tests_on_radicals": {"with pure d spin": "none", "with s-like spin": {"all_electron_a_in_HSE06_MHz": -782, "VASP's_error_percent": {"HSE06": 3, "r²SCAN": 4, "PBEsol": 3}}, "VASP's_error_in_b_in_HSE06_percent": 8}}, "¹⁷O": {"I": "5/2", "γ/2π_MHz/T": -5.774, "Q_barn": -0.0256, "natural_abundance_percent": 0.038, "tests_on_radicals": {"with s-like spin": {"all_electron_a_in_HSE06_MHz": -275, "VASP's_error_percent": {"HSE06": 3, "r²SCAN": 15, "PBEsol": 6}}, "with pure p spin": {"all_electron_a_in_HSE06_MHz": -58.8, "VASP's_error_percent": {"HSE06": 5, "r²SCAN": 69, "PBEsol": 19}}, "VASP's_error_in_b_in_HSE06_percent": 2}}, "⁹¹Zr": {"I": "5/2", "γ/2π_MHz/T": -3.975, "Q_barn": -0.176, "natural_abundance_percent": 11.22, "tests_on_radicals": {"with pure d spin": {"all_electron_a_in_HSE06_MHz": 241, "VASP's_error_percent": {"HSE06": 16, "r²SCAN": 58}}, "with s-like spin": {"all_electron_a_in_HSE06_MHz": -255, "VASP's_error_percent": {"HSE06": -12, "r²SCAN": -9, "PBEsol": -10}}, "VASP's_error_in_b_in_HSE06_percent": 0}}, "¹⁷⁷Hf": {"I": "7/2", "γ/2π_MHz/T": 1.728, "Q_barn": 3.37, "natural_abundance_percent": 18.6, "tests_on_radicals": {"with pure d spin": "none", "with s-like spin": {"all_electron_a_in_HSE06_MHz": 511, "VASP's_error_percent": {"HSE06": 10, "r²SCAN": 10, "PBEsol": 12}}, "VASP's_error_in_b_in_HSE06_percent": -7}}}, "about_the_shells": "No symmetry was imposed on the runs. The approximate point group has those of the crystal's operations that keep the nearby atoms within 0.07 Å (0.2 Å in a flexible network, if its bonds match), and the main spins and their couplings within 15%, in HSE06 or on a mesh if one was run. Spins and tensors are averaged over it, since the supercell and its k-point often have less symmetry than the defect. Where they split like nuclei by more than that, the group found is too low. A shell is the nuclei of one element that lie about as far from the defect's middle and whose principal values match within about 5% of the largest, by symmetry or by chance. Its values are their mean, and its place, neighbours and axis are those of one of them. Only the defect's own atoms, those with the most spin and the most strongly coupled are given, and none that lies nearly as close to the defect's image in the next cell. The values are for one frozen structure, whose spin can be gathered on fewer atoms than ESR finds. A real centre that hops or tunnels between like distortions shows their average, and one on another of the host's sites may differ.", "approximate_point_group": "C1", "shells": [{"nucleus": "¹⁹F", "count": 1, "role": "the defect's own", "place_Å": "-0.46 0.92 -0.39", "from_the_nearest_atom_with_the_most_spin_Å": 3.17, "neighbours": "1 Y at 2.20 Å, 1 Zr at 2.21 Å, 1 Hf at 2.23 Å and 1 O at 2.41 Å", "spin_on_each_atom": {"HSE06": -0.001, "DD-PBE0": -0.001, "r²SCAN": -0.001, "PBEsol": 0.0}, "isotropic_a_MHz": {"HSE06": -1.04, "DD-PBE0": -0.88, "r²SCAN": -0.53, "PBEsol": 0.77}, "core's_part_of_a_in_HSE06_MHz": 0.04, "axial_b_MHz": {"HSE06": 1.4, "DD-PBE0": 1.36, "r²SCAN": 1.17, "PBEsol": 1.29}, "principal_values_in_HSE06_MHz": [-3.01, -1.87, 1.76], "axis_of_b_in_HSE06": "0.42 -0.27 0.86"}, {"nucleus": "⁸⁹Y", "count": 1, "role": "the defect's own", "place_Å": "0.46 -0.92 0.39", "from_the_nearest_atom_with_the_most_spin_Å": 2.35, "neighbours": "1 F at 2.20 Å and 6 O at 2.20 to 2.35 Å", "spin_on_each_atom": {"HSE06": -0.002, "DD-PBE0": -0.002, "r²SCAN": -0.002, "PBEsol": -0.001}, "spin_in_its_sphere_in_HSE06": {"d": -0.003, "f": 0.001}, "isotropic_a_MHz": {"HSE06": 1.3, "DD-PBE0": 1.16, "r²SCAN": 1.31, "PBEsol": 0.91}, "axial_b_MHz": {"HSE06": -0.59, "DD-PBE0": -0.6, "r²SCAN": -0.6, "PBEsol": -0.58}, "principal_values_in_HSE06_MHz": [1.94, 1.84, 0.11], "axis_of_b_in_HSE06": "0.13 0.48 0.87"}, {"nucleus": "¹⁷O", "count": 1, "role": "the one with the most spin in HSE06", "place_Å": "1.15 0.29 2.27", "neighbours": "2 Zr at 2.12 to 2.17 Å, 1 O at 2.35 Å and 1 Y at 2.35 Å", "spin_on_each_atom": {"HSE06": 0.632, "DD-PBE0": 0.607, "r²SCAN": 0.552, "PBEsol": 0.458}, "spin_in_its_sphere_in_HSE06": {"s": 0.011, "p": 0.526}, "isotropic_a_MHz": {"HSE06": -52.3, "DD-PBE0": -47.1, "r²SCAN": -77.9, "PBEsol": -27.1}, "core's_part_of_a_in_HSE06_MHz": 84.1, "axial_b_MHz": {"HSE06": -97.9, "DD-PBE0": -94.3, "r²SCAN": -86.1, "PBEsol": -69.2}, "principal_values_in_HSE06_MHz": [-248, 46.3, 44.9], "axis_of_b_in_HSE06": "0.85 0.49 -0.20", "quadrupole_coupling_eQVzz/h_MHz": {"HSE06": -10.7, "DD-PBE0": -10.2, "r²SCAN": -8.99, "PBEsol": -6.92}, "η_in_HSE06": 0.11}, {"nucleus": "¹⁷O", "count": 1, "place_Å": "3.44 0.81 2.16", "from_the_nearest_atom_with_the_most_spin_Å": 2.35, "neighbours": "2 Zr at 2.05 to 2.35 Å, 1 Hf at 2.14 Å and 1 O at 2.35 Å", "spin_on_each_atom": {"HSE06": 0.312, "DD-PBE0": 0.322, "r²SCAN": 0.322, "PBEsol": 0.307}, "spin_in_its_sphere_in_HSE06": {"s": 0.007, "p": 0.271}, "isotropic_a_MHz": {"HSE06": -39.9, "DD-PBE0": -36.5, "r²SCAN": -52.3, "PBEsol": -22.6}, "core's_part_of_a_in_HSE06_MHz": 44.0, "axial_b_MHz": {"HSE06": -51.0, "DD-PBE0": -52.2, "r²SCAN": -51.9, "PBEsol": -47.3}, "principal_values_in_HSE06_MHz": [-142, 11.7, 10.6], "axis_of_b_in_HSE06": "0.99 -0.09 -0.12", "quadrupole_coupling_eQVzz/h_MHz": {"HSE06": -5.14, "DD-PBE0": -5.26, "r²SCAN": -5.03, "PBEsol": -4.57}, "η_in_HSE06": 0.4}, {"nucleus": "¹⁷O", "count": 1, "place_Å": "-1.52 0.80 2.09", "from_the_nearest_atom_with_the_most_spin_Å": 2.73, "neighbours": "2 Zr at 2.09 to 2.16 Å and 1 Hf at 2.16 Å", "spin_on_each_atom": {"HSE06": 0.036, "DD-PBE0": 0.039, "r²SCAN": 0.051, "PBEsol": 0.061}, "spin_in_its_sphere_in_HSE06": {"s": 0.001, "p": 0.033}, "isotropic_a_MHz": {"HSE06": -6.46, "DD-PBE0": -6.14, "r²SCAN": -9.18, "PBEsol": -4.85}, "core's_part_of_a_in_HSE06_MHz": 5.35, "axial_b_MHz": {"HSE06": -6.44, "DD-PBE0": -6.82, "r²SCAN": -8.55, "PBEsol": -9.54}, "principal_values_in_HSE06_MHz": [-19.3, -0.14, 0.11], "axis_of_b_in_HSE06": "0.90 -0.43 -0.08", "quadrupole_coupling_eQVzz/h_MHz": {"HSE06": 0.79, "DD-PBE0": 0.78, "r²SCAN": 0.86, "PBEsol": 0.89}, "η_in_HSE06": 0.67}, {"nucleus": "⁹¹Zr", "count": 1, "place_Å": "2.79 -0.94 3.00", "from_the_nearest_atom_with_the_most_spin_Å": 2.17, "neighbours": "7 O at 2.05 to 2.24 Å", "spin_on_each_atom": {"HSE06": -0.021, "DD-PBE0": -0.02, "r²SCAN": -0.018, "PBEsol": -0.013}, "spin_in_its_sphere_in_HSE06": {"s": -0.003, "p": -0.001, "d": -0.016}, "isotropic_a_MHz": {"HSE06": 11.8, "DD-PBE0": 11.3, "r²SCAN": 10.8, "PBEsol": 8.64}, "axial_b_MHz": {"HSE06": -0.62, "DD-PBE0": -0.57, "r²SCAN": -0.49, "PBEsol": -0.31}, "principal_values_in_HSE06_MHz": [12.9, 12.0, 10.6], "axis_of_b_in_HSE06": "0.17 0.61 0.77", "quadrupole_coupling_eQVzz/h_MHz": {"HSE06": 30.9, "DD-PBE0": 31.1, "r²SCAN": 31.7, "PBEsol": 32.4}, "η_in_HSE06": 0.14}, {"nucleus": "⁹¹Zr", "count": 1, "place_Å": "0.06 1.98 2.96", "from_the_nearest_atom_with_the_most_spin_Å": 2.12, "neighbours": "7 O at 2.09 to 2.26 Å", "spin_on_each_atom": {"HSE06": -0.01, "DD-PBE0": -0.009, "r²SCAN": -0.01, "PBEsol": -0.008}, "spin_in_its_sphere_in_HSE06": {"s": -0.002, "p": -0.001, "d": -0.008}, "isotropic_a_MHz": {"HSE06": 11.0, "DD-PBE0": 9.99, "r²SCAN": 9.84, "PBEsol": 7.97}, "axial_b_MHz": {"HSE06": 0.37, "DD-PBE0": 0.33, "r²SCAN": 0.29, "PBEsol": 0.18}, "principal_values_in_HSE06_MHz": [11.7, 10.6, 10.6], "axis_of_b_in_HSE06": "0.73 -0.59 -0.33", "quadrupole_coupling_eQVzz/h_MHz": {"HSE06": -15.0, "DD-PBE0": -15.2, "r²SCAN": -15.4, "PBEsol": -16.5}, "η_in_HSE06": 0.91}, {"nucleus": "¹⁷⁷Hf", "count": 1, "place_Å": "3.05 1.87 0.34", "from_the_nearest_atom_with_the_most_spin_Å": 3.13, "neighbours": "7 O at 2.00 to 2.25 Å", "spin_on_each_atom": {"HSE06": -0.006, "DD-PBE0": -0.006, "r²SCAN": -0.006, "PBEsol": -0.004}, "spin_in_its_sphere_in_HSE06": {"d": -0.005}, "isotropic_a_MHz": {"HSE06": -5.9, "DD-PBE0": -5.72, "r²SCAN": -6.28, "PBEsol": -5.8}, "axial_b_MHz": {"HSE06": 0.17, "DD-PBE0": 0.19, "r²SCAN": 0.23, "PBEsol": 0.31}, "principal_values_in_HSE06_MHz": [-6.24, -5.91, -5.55]}], "agreement_between_methods": {"about": "Each is against HSE06. The overlap is 1 − Σ|s − s′|/Σ(|s| + |s′|) over all atoms, and is 1 where their spins are the same. The counts and the mean are over the shells above that have a principal value of 5 MHz or more in HSE06, and the mean is of the changes' sizes, in the principal value whose axis lies nearest to that of HSE06's largest. DD-PBE0 has nearly HSE06's share of exact exchange in this host, so their agreement is little test.", "DD-PBE0": {"overlap_of_the_atoms'_spins": 0.98, "shells_with_the_same_sign_of_a": "6 of 6", "same_strongest_shell": true, "mean_change_in_the_largest_principal_value_percent": 4}, "r²SCAN": {"overlap_of_the_atoms'_spins": 0.92, "shells_with_the_same_sign_of_a": "6 of 6", "same_strongest_shell": true, "mean_change_in_the_largest_principal_value_percent": 12}, "PBEsol": {"overlap_of_the_atoms'_spins": 0.83, "shells_with_the_same_sign_of_a": "6 of 6", "same_strongest_shell": true, "mean_change_in_the_largest_principal_value_percent": 22}}, "host_crystal": {"space_group": "Pc", "primitive_cell_Å": ["0.0000 5.0511 0.0000", "-0.0077 0.0000 5.0781", "5.2654 0.0000 -0.0080"], "supercell_matrix": [[-2, 1, -1], [1, -2, -1], [-1, -2, 1]], "nearest_image_Å": 12.5}, "run_times": ["a rough start in PBEsol or PBEsol+U, an HSE06 relaxation, and the couplings in HSE06 and then in the three other methods, in VASP (144 atoms): 10,254 s on 16 vCPUs (Intel Xeon)."]}